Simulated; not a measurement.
{"material": "amorphous Ge₀.₆Al₀.₄O₁.₈ on Si", "family": "amorphous insulators on silicon, germanium and other cubic channels", "design": {"channel": "Si", "host": "Ge", "guest": "Al", "share": 0.4, "nitrogen": 0}, "what": "one cell of amorphous Ge₀.₆Al₀.₄O₁.₈", "formula": "Al16Ge24O72", "method": "Quenched from the melt with the learned potential PET-MAD, which also gave the vibrations, and relaxed with its cell in r²SCAN (our DFT code). The gap with vibrations is from one snapshot, so its difference from the gap at rest is noisy. A gap is at Γ. It passes over one filled level for every 20 anions, and up to as many empty ones that are spread over fewer than ten atoms. The optical permittivity is from r²SCAN in VASP.", "check_against_measurements": {"summary": "This method failed its check, against internal photoemission from one group on 12 channels and photoemission from seven groups on silicon. Between channels, a change in the insulator's conduction edge over the channel's valence edge was 0.68 eV off (root mean square), where 0.5 was allowed and predicting no change gives 0.70. A change of insulator was 0.69 eV off for electrons, against 0.64, and 0.87 for holes, against 0.92. Without silica, both were about twice as far off as predicting no change. Against internal photoemission, the conduction edges of insulators other than silica lay 0.5 eV too low on silicon, on average, and 0.5 eV too high on germanium. Barriers for holes were 0.7 eV too high on average, and Al₂O₃'s and HfO₂'s on silicon 0.9 to 2.3 eV too high. Nine of the alloy channels weren't compared, SiGe among them. The channel's gap, which the barrier for electrons subtracts, is unchecked, as are the density, the permittivity and the bonds.", "properties": {}}, "caveats": ["By our own rule, a cell is partly crystallised if its cations' strongest Bragg peak is over half a perfect crystal's. Glassy ones have 0.15 to 0.4 of it, and some lie between.", "The hybrid's gaps of these glasses can miss those of real films by about 2 eV either way. Silica's is 9.9 eV against a measured 8.9 (Afanas'ev and Stesmans, 2000)."], "quench_ps": 14.7, "partly_crystallised": false, "density_g_cm3": 3.343, "optical_permittivity_zz": 2.561, "gap_ev": {"r2scan": 3.226, "hse06": 4.411, "dielectric_dependent_pbe0": 6.647, "dielectric_dependent_pbe0_with_vibrations": 6.326}, "cations": {"Al": {"anions_around": 4.25, "median_bond_angstrom": 1.768}, "Ge": {"anions_around": 4.125, "median_bond_angstrom": 1.75}}, "largest_force_left_ev_angstrom": 0.036, "structure_from_learned_potential": {"lattice_angstrom": [[11.819, 0.0, 0.0], [0.0, 11.819, 0.0], [0.0, 0.0, 11.819]], "sites_fractional": [["O", 0.8565, 0.3746, 0.2876], ["Al", 0.6355, 0.6831, 0.1714], ["Al", 0.0231, 0.4505, 0.0974], ["Al", 0.7096, 0.9586, 0.5419], ["Ge", 0.3838, 0.1066, 0.8106], ["O", 0.6713, 0.2065, 0.7129], ["O", 0.2494, 0.7155, 0.5765], ["O", 0.432, 0.0772, 0.4405], ["Ge", 0.7929, 0.7468, 0.7026], ["O", 0.1614, 0.9001, 0.6838], ["O", 0.4212, 0.2635, 0.2561], ["Ge", 0.253, 0.0192, 0.1409], ["Al", 0.9939, 0.7129, 0.1751], ["O", 0.2078, 0.0702, 0.4994], ["O", 0.5173, 0.052, 0.8468], ["O", 0.2619, 0.0331, 0.8488], ["O", 0.4486, 0.3338, 0.5002], ["O", 0.8287, 0.0416, 0.5565], ["O", 0.2882, 0.0657, 0.2806], ["Al", 0.2442, 0.796, 0.2714], ["Ge", 0.3747, 0.6073, 0.1216], ["Ge", 0.9644, 0.6248, 0.5297], ["Al", 0.1367, 0.2309, 0.0656], ["Al", 0.2984, 0.9779, 0.4278], ["O", 0.5379, 0.0332, 0.244], ["O", 0.4857, 0.5718, 0.8528], ["Ge", 0.3026, 0.367, 0.4909], ["O", 0.9585, 0.5586, 0.1859], ["O", 0.7316, 0.5962, 0.2486], ["Al", 0.139, 0.0149, 0.7699], ["O", 0.09, 0.7473, 0.2786], ["Ge", 0.9397, 0.2792, 0.9115], ["O", 0.0869, 0.1339, 0.7024], ["O", 0.8401, 0.6171, 0.6231], ["O", 0.2411, 0.3662, 0.3538], ["O", 0.5167, 0.6232, 0.1046], ["Ge", 0.8486, 0.5258, 0.2881], ["O", 0.6563, 0.9642, 0.3993], ["Ge", 0.1313, 0.1703, 0.5669], ["O", 0.1021, 0.5215, 0.003], ["Ge", 0.4048, 0.2038, 0.0274], ["O", 0.3547, 0.4605, 0.1409], ["Ge", 0.8727, 0.0157, 0.8948], ["Ge", 0.5338, 0.8977, 0.3191], ["O", 0.1087, 0.7349, 0.8425], ["O", 0.0051, 0.1933, 0.4853], ["O", 0.1319, 0.0888, 0.0942], ["O", 0.5975, 0.7784, 0.2759], ["Ge", 0.5656, 0.4111, 0.4522], ["Ge", 0.7923, 0.8673, 0.1182], ["O", 0.7448, 0.8263, 0.5951], ["O", 0.0693, 0.552, 0.6037], ["O", 0.0105, 0.9599, 0.8479], ["O", 0.8748, 0.7626, 0.82], ["O", 0.2805, 0.2635, 0.0918], ["Ge", 0.7312, 0.3157, 0.7804], ["O", 0.3912, 0.14, 0.6691], ["O", 0.2058, 0.2996, 0.5766], ["O", 0.8808, 0.7959, 0.2095], ["O", 0.5959, 0.0115, 0.6245], ["O", 0.7008, 0.305, 0.9248], ["O", 0.6794, 0.4516, 0.7395], ["O", 0.3805, 0.0645, 0.0702], ["O", 0.1987, 0.8701, 0.3969], ["O", 0.8821, 0.3265, 0.7841], ["O", 0.5498, 0.4368, 0.3077], ["O", 0.8831, 0.9025, 0.995], ["Al", 0.6999, 0.552, 0.6284], ["Ge", 0.7415, 0.4114, 0.0181], ["Ge", 0.3619, 0.6445, 0.8366], ["O", 0.9877, 0.7632, 0.5021], ["O", 0.8859, 0.1479, 0.9556], ["O", 0.6713, 0.6617, 0.7368], ["O", 0.7577, 0.9997, 0.8098], ["O", 0.0803, 0.277, 0.9388], ["O", 0.6949, 0.3307, 0.4714], ["Al", 0.0533, 0.842, 0.3945], ["Ge", 0.7644, 0.2806, 0.3513], ["Ge", 0.922, 0.0767, 0.451], ["Ge", 0.2136, 0.583, 0.6256], ["O", 0.8967, 0.3818, 0.0254], ["O", 0.6966, 0.7707, 0.067], ["O", 0.2419, 0.8757, 0.1448], ["O", 0.6492, 0.2198, 0.2702], ["O", 0.3703, 0.7781, 0.7741], ["O", 0.3929, 0.8733, 0.3468], ["O", 0.3027, 0.5056, 0.5383], ["O", 0.5261, 0.2758, 0.0653], ["O", 0.3786, 0.2346, 0.8879], ["O", 0.7201, 0.5416, 0.9566], ["Al", 0.6294, 0.5646, 0.8451], ["Al", 0.4549, 0.0439, 0.5816], ["Al", 0.1448, 0.6498, 0.9593], ["Ge", 0.9946, 0.8108, 0.9001], ["O", 0.0371, 0.7397, 0.0339], ["O", 0.3717, 0.9177, 0.5726], ["O", 0.301, 0.667, 0.229], ["O", 0.605, 0.5331, 0.5225], ["O", 0.8176, 0.1405, 0.3509], ["O", 0.9781, 0.9668, 0.3767], ["Al", 0.6345, 0.0698, 0.7603], ["Al", 0.4251, 0.1205, 0.3003], ["O", 0.2544, 0.5643, 0.7694], ["O", 0.7552, 0.9996, 0.1653], ["Al", 0.6888, 0.0636, 0.2781], ["Ge", 0.2859, 0.8321, 0.659], ["Ge", 0.2769, 0.3578, 0.2124], ["Ge", 0.5563, 0.3284, 0.2019], ["O", 0.906, 0.5437, 0.4222], ["O", 0.3012, 0.6494, 0.9813], ["O", 0.1123, 0.3478, 0.1643], ["O", 0.6823, 0.3991, 0.1477]]}, "structure_after_r2scan": {"lattice_angstrom": [[11.531, 0.051, -0.248], [0.051, 12.011, 0.277], [-0.248, 0.277, 11.942]], "sites_fractional": [["O", 0.8566, 0.3747, 0.2892], ["Al", 0.6369, 0.6921, 0.1713], ["Al", 0.0191, 0.4504, 0.1061], ["Al", 0.7131, 0.9636, 0.5432], ["Ge", 0.3859, 0.0952, 0.8131], ["O", 0.6545, 0.2151, 0.7164], ["O", 0.2505, 0.7121, 0.5778], ["O", 0.4329, 0.0739, 0.4406], ["Ge", 0.7911, 0.7442, 0.7019], ["O", 0.1576, 0.8957, 0.6801], ["O", 0.4153, 0.2651, 0.2579], ["Ge", 0.2494, 0.0211, 0.1409], ["Al", 0.9946, 0.7085, 0.1784], ["O", 0.2091, 0.0662, 0.4942], ["O", 0.5253, 0.0424, 0.8463], ["O", 0.2658, 0.0182, 0.8506], ["O", 0.4528, 0.3322, 0.5011], ["O", 0.8381, 0.0396, 0.5545], ["O", 0.2855, 0.066, 0.2786], ["Al", 0.2489, 0.7958, 0.2743], ["Ge", 0.3759, 0.609, 0.1253], ["Ge", 0.9615, 0.6212, 0.5296], ["Al", 0.1357, 0.2371, 0.0659], ["Al", 0.2976, 0.9754, 0.4241], ["O", 0.5356, 0.0387, 0.2445], ["O", 0.485, 0.5713, 0.8622], ["Ge", 0.3043, 0.372, 0.4889], ["O", 0.9583, 0.556, 0.1927], ["O", 0.7306, 0.6002, 0.2522], ["Al", 0.1408, 0.0055, 0.7663], ["O", 0.0956, 0.7397, 0.2819], ["Ge", 0.936, 0.2844, 0.9155], ["O", 0.0954, 0.1275, 0.6951], ["O", 0.8402, 0.6192, 0.626], ["O", 0.2476, 0.3875, 0.3494], ["O", 0.5183, 0.6307, 0.1042], ["Ge", 0.8477, 0.5229, 0.2934], ["O", 0.6616, 0.9652, 0.3988], ["Ge", 0.1389, 0.1658, 0.5616], ["O", 0.0977, 0.5227, 0.0136], ["Ge", 0.3998, 0.2053, 0.0236], ["O", 0.359, 0.4636, 0.1438], ["Ge", 0.8812, 0.0233, 0.8971], ["Ge", 0.5383, 0.9012, 0.3187], ["O", 0.0991, 0.735, 0.8473], ["O", 0.0086, 0.1888, 0.4759], ["O", 0.127, 0.0961, 0.0914], ["O", 0.6028, 0.7896, 0.2682], ["Ge", 0.5719, 0.4043, 0.4499], ["Ge", 0.7935, 0.8728, 0.1196], ["O", 0.744, 0.8294, 0.5947], ["O", 0.0708, 0.5474, 0.6062], ["O", 0.0136, 0.9586, 0.8492], ["O", 0.8611, 0.7668, 0.8271], ["O", 0.2815, 0.2748, 0.0832], ["Ge", 0.7174, 0.3189, 0.7846], ["O", 0.3851, 0.1272, 0.6703], ["O", 0.2089, 0.295, 0.5668], ["O", 0.887, 0.7986, 0.2129], ["O", 0.6001, 0.0172, 0.6226], ["O", 0.693, 0.3083, 0.9283], ["O", 0.6691, 0.4555, 0.7396], ["O", 0.3759, 0.0681, 0.0712], ["O", 0.1984, 0.8688, 0.3934], ["O", 0.8718, 0.3299, 0.7874], ["O", 0.551, 0.4322, 0.3061], ["O", 0.8843, 0.9074, 0.9967], ["Al", 0.6971, 0.5536, 0.6275], ["Ge", 0.7375, 0.4128, 0.0172], ["Ge", 0.3581, 0.6445, 0.8434], ["O", 0.9845, 0.7562, 0.4927], ["O", 0.8916, 0.15, 0.9596], ["O", 0.6653, 0.6607, 0.728], ["O", 0.769, 0.0139, 0.8025], ["O", 0.0814, 0.2878, 0.9367], ["O", 0.7009, 0.3185, 0.4704], ["Al", 0.0506, 0.8358, 0.3867], ["Ge", 0.7682, 0.2762, 0.3516], ["Ge", 0.9291, 0.0703, 0.4475], ["Ge", 0.218, 0.5793, 0.6286], ["O", 0.8949, 0.378, 0.0312], ["O", 0.6995, 0.7767, 0.0661], ["O", 0.237, 0.8802, 0.1484], ["O", 0.6491, 0.2224, 0.2669], ["O", 0.369, 0.7756, 0.7766], ["O", 0.3964, 0.8732, 0.348], ["O", 0.3076, 0.5014, 0.5487], ["O", 0.5221, 0.275, 0.0682], ["O", 0.3793, 0.2238, 0.8809], ["O", 0.7287, 0.542, 0.9491], ["Al", 0.6286, 0.5662, 0.8402], ["Al", 0.451, 0.0399, 0.5827], ["Al", 0.1382, 0.6491, 0.9656], ["Ge", 0.9877, 0.8121, 0.9044], ["O", 0.0338, 0.737, 0.0382], ["O", 0.3728, 0.9123, 0.5716], ["O", 0.3081, 0.6712, 0.2291], ["O", 0.6143, 0.5251, 0.5128], ["O", 0.8212, 0.1379, 0.3457], ["O", 0.9763, 0.9627, 0.3733], ["Al", 0.636, 0.0737, 0.7566], ["Al", 0.424, 0.1222, 0.3019], ["O", 0.2529, 0.5636, 0.774], ["O", 0.7534, 0.0009, 0.1646], ["Al", 0.6915, 0.0662, 0.274], ["Ge", 0.2839, 0.8281, 0.6561], ["Ge", 0.2807, 0.358, 0.2122], ["Ge", 0.5533, 0.3328, 0.1992], ["O", 0.9013, 0.5352, 0.4305], ["O", 0.2975, 0.6497, 0.9838], ["O", 0.1137, 0.3434, 0.1685], ["O", 0.6747, 0.409, 0.1427]]}, "run_times": ["r²SCAN and HSE06 on the channel's crystal in our DFT code (8 atoms): 26 s on 16 vCPUs (Intel Xeon).", "melt, quench and vibrations of the glass with PET-MAD, 6 runs (112 atoms): 2,410 to 2,509 s each on 4 vCPUs (AMD EPYC).", "r²SCAN relaxation of the glass in our DFT code, 6 runs (112 atoms): 117 to 485 s each on 16 vCPUs (AMD EPYC, Intel Xeon).", "levels of the glass in our DFT code, once with HSE06 and twice with dielectric-dependent PBE0, 6 runs (112 atoms): 287 to 1,444 s each on 16 vCPUs (AMD EPYC, Intel Xeon).", "melt and quench of the insulator on the channel with PET-MAD, 10 runs (230 atoms): 515 to 1,377 s each on 16 vCPUs (AMD EPYC, Intel Xeon).", "r²SCAN relaxation of the stack in our DFT code, 10 runs (230 atoms): 91 to 261 s each on 16 vCPUs (AMD EPYC, Intel Xeon)."]}